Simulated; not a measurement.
{"formula": "FePS3", "space_group": "C2/m", "property": "a calculation that gave no result", "of": "the electronic and static permittivities, Born charges and optical vibrations at Γ", "method": {"name": "the dielectric response, starting from the crystal as relaxed in r²SCAN", "program": "our DFT code", "in_general": "Perturbation theory gives the electronic permittivity and, except in most magnets, the Born charges. Where it can't take the ground state's functional, another stands in. Harmonic vibrations give the ions' part. Against measurements, r²SCAN's electronic permittivity was typically 5% off (HSE06's 2%), at worst 31% high or 66% low, and the top frequency 3%. Across 120 crystals, r²SCAN's static permittivity was typically 4% off below 20, and 21% above. Our DFT code gives the electrons' response and force constants. A repeat uses VASP. Our own scripts take slopes where runs give only forces or Berry phases, impose symmetry and sum rules, find the modes, and apply Gonze and Lee's formulas."}, "notes": ["Its times may leave out other runs that it had begun."], "structure": {"cell": {"a": 5.907, "b": 10.334, "c": 6.949, "beta": 106.64}, "sites": [["Fe", "4g", 0, 0.1744, 0], ["P", "4i", 0.4487, 0, 0.8359], ["S", "4i", 0.24, 0, 0.2324], ["S", "8j", 0.2434, 0.334, 0.2379]], "relaxed_in": "r²SCAN", "starting_structure": "a measured one from the Crystallography Open Database"}, "notes_on_the_results": {"notes": ["The electrons settled in another state."]}, "run_times": {"this_calculation": ["Our DFT code, r²SCAN single point with Berry-phase polarisation (20 atoms, 168 k-points, spin-polarised): 3.8 min on 16 vCPUs (AMD EPYC)."]}}